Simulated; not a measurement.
{"formula": "BaHgBr6", "space_group": "P2/m", "property": "effective masses", "method": {"name": "r²SCAN+rVV10 without spin–orbit coupling or phonons, as the bare bands' conductivity masses, averaged over each edge's carriers at 300 K", "program": "The DFT code and BoltzTraP2 26.3.1", "known_error": "In our tests against HSE06 with spin–orbit coupling, r²SCAN's mean masses were 8% off for the electrons of 12 semiconductors and 13% off for the holes of nine, which were mostly too light."}, "notes": ["A carrier's mass is the harmonic mean over directions.", "The distance to the next band is the least at one k-point, among the states within 0.1 eV of the edge.", "Spin–orbit coupling on its heavy atoms can change the masses markedly.", "Coordinates of k are in the reciprocal axes of the conventional cell.", "The remaining notes are on the crystal's structure and ground state.", "The gap of a halide in r²SCAN+rVV10 is typically 25 to 35% too narrow, by our tests."], "values": {"electron_mass_mₑ": 0.65, "electron_masses_by_direction_mₑ": {"along [10−1]": 0.26, "along b": 1.7, "along [101]": 4.8}, "electron_density_of_states_mass_mₑ": 1.7, "effective_density_of_conduction_states_at_300_K_per_cm3": 5.4e+19, "conduction_bottom_at": "near k = (0.23, 0, −0.25)", "distance_to_the_next_conduction_band_eV": 0.86, "hole_mass_mₑ": 0.6, "hole_masses_by_direction_mₑ": {"along [10−1]": 0.21, "along b": 4.7, "along [101]": 23}, "hole_density_of_states_mass_mₑ": 2.5, "effective_density_of_valence_states_at_300_K_per_cm3": 9.9e+19, "valence_top_at": "zone-boundary point k = (0.5, 0.5, 0)", "distance_to_the_next_valence_band_eV": 0.04}, "structure": {"cell": {"a": 7.774, "b": 4.811, "c": 7.836, "beta": 98.6}, "sites": [["Ba", "1a", 0, 0, 0], ["Hg", "1e", 0.5, 0.5, 0], ["Br", "2m", 0.127, 0, 0.4265], ["Br", "2m", 0.4026, 0, 0.2042], ["Br", "2n", 0.1941, 0.5, 0.819]], "relaxed_in": "r²SCAN+rVV10", "starting_structure": "a calculated one from the Alexandria database"}, "ground_state": {"method": "r²SCAN+rVV10", "program": "dft", "energy_above_hull_meV_per_atom": 74, "magnetic_order": "none"}, "notes_on_the_results": {"notes": ["The remaining notes are on the crystal's structure and ground state.", "The crystal's relaxation began in space group P-1 with 8 atoms in the primitive cell, and ended within 0.03 Å of the higher symmetry of space group P2/m."]}, "run_times": {"this_property": ["r²SCAN+rVV10 single point with band energies, 5 runs (8 atoms, 36 k-points): from 7 s (bands at 266 k-points) to 21 s (bands at 304 k-points) on 16 vCPUs (Intel Xeon), summing to 67 s.", "r²SCAN+rVV10 single point with band energies (8 atoms, 36 k-points, bands at 1 k-point): 13 s on 4 vCPUs (Intel Xeon).", "BoltzTraP2, band interpolation and Boltzmann transport (8 atoms, 4 bands, 630 irreducible k-points): 8 s on 4 vCPUs (AMD EPYC).", "Together these used 19 vCPU-minutes."]}}